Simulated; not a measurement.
{"formula": "Zr2Pd2InBi", "space_group": "I-42d", "property": "piezoelectric response", "method": {"name": "r²SCAN, from the Berry phases and stresses of strained cells, the Born charges and the vibrations at Γ, at 0 K", "program": "dft", "known_error": "In our tests of r²SCAN on three crystals like wurtzite, d₃₃ was 2 to 20% from the measured one, and a soft crystal's coefficients, or those whose electrons' and atoms' parts largely cancel, can be much further off."}, "notes": ["The coefficients are the independent ones of one domain, in Voigt's notation, with x along a and y in the plane of a and b. e is for a held strain, and d for a free crystal. Both change sign in the inverted crystal.", "The values leave out spin–orbit coupling.", "The remaining notes are on the crystal's structure and ground state.", "Without spin–orbit coupling, the gap in r²SCAN of a compound of Pb, Bi or Po can be far wider than the real one, as it is in PbTe and Bi₂Te₃."], "caution": "Some of these results are doubtful; see the notes after them.", "values": {"largest_longitudinal_e_C_per_m2": 0.03, "largest_longitudinal_d_pC_per_N": 0.3, "largest_shear_d_pC_per_N": 0.7, "size_of_hydrostatic_d_pC_per_N": 0.0, "largest_longitudinal_g_mV_m_per_N": 1.2, "largest_thickness_coupling_k2_percent": 0.0, "largest_shear_thickness_coupling_k2_percent": 0.0, "largest_clamped_film_e31f_C_per_m2": 0.04, "largest_harvesting_figure_GPa": 0.01, "e_C_per_m2": {"e14": 0.02, "e36": 0.04}, "d_pC_per_N": {"d14": 0.3, "d36": 0.7}, "elastic_constants_GPa": {"C11": 180, "C12": 88.5, "C13": 87.4, "C33": 175, "C44": 58.4, "C66": 57.8}}, "structure": {"cell": {"a": 6.414, "c": 12.87}, "sites": [["Zr", "8c", 0, 0, 0.2447], ["Pd", "8d", 0.247, 0.25, 0.125], ["In", "4a", 0, 0, 0], ["Bi", "4b", 0, 0, 0.5]], "relaxed_in": "r²SCAN", "starting_structure": "a calculated one from the Open Quantum Materials Database"}, "ground_state": {"method": "r²SCAN", "program": "dft", "energy_above_hull_meV_per_atom": 0, "magnetic_order": "none"}, "notes_on_the_results": {"notes": ["The longitudinal e is largest in size along (x, y, z) = (0.58, 0.58, 0.58), at +0.03 C/m². Of that, +0.03 comes from the electrons with the atoms held, and 0.00 from the atoms' shifts.", "A plate's most nearly longitudinal thickness vibration has a coupling k² of under 0.1%, however the plate is cut. A shear thickness vibration's k² is under 0.1% in any cut.", "In a film that its substrate holds in the plane, the transverse coefficient e₃₁,f, which is the charge on its faces for a stretch in the plane, is up to 0.04 C/m² in size, with the film's normal along c. The harvesting figure e₃₁,f²/ε is under 0.1 GPa.", "In size, the largest longitudinal d is 0.3 pC/N, along (x, y, z) = (0.58, 0.58, 0.58). The largest voltage coefficient g of a plate with electrodes on its faces, which is d over the free crystal's permittivity, both along its normal, is 1.2 mV m/N, along (x, y, z) = (0.58, 0.58, 0.58). The largest shear coefficient of any cut is 0.7 pC/N in size, with the field along c, and the shear in the plane normal to the field. The crystal isn't polar, so an equal pressure on all sides gives no polarisation.", "No total e here reaches 0.1 C/m², and two programs' values can differ by 0.02 C/m², so e and the figures that follow from it are rough."]}, "run_times": {"this_property": ["r²SCAN DFPT Γ-point phonons, permittivity and Born charges with their ground state (12 atoms, 147 k-points, further k-points of its own for the field's response): 99 s on 16 vCPUs (AMD EPYC).", "r²SCAN single point with Berry-phase polarisation (12 atoms, 7×7×7 k-mesh): 72 s on 4 vCPUs (Intel Xeon).", "r²SCAN single point with Berry-phase polarisation, 4 runs (12 atoms, 7×7×7 k-mesh): 14 to 49 s each on 16 vCPUs, summing to 1.9 min.", "Together these used 61 vCPU-minutes."]}}